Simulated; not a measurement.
{"formula": "Ba2Pd3Ge5", "space_group": "Ibam", "property": "orbital make-up of the electronic states", "method": {"name": "r²SCAN, with Löwdin's projections of the states", "program": "our DFT code", "known_error": "In our tests on 61 crystals, our DFT code and VASP agreed within 0.05 eV on a centre and 1 point on a share nine times in ten, but another choice of orbitals often changes a share by 10 to 60% of itself, and typically moves a centre by 0.1 eV, or by 0.3 for an early metal's d and 0.7 for a metal's p."}, "notes": ["Our DFT code projects the states on free atoms' orbitals, made orthogonal by Löwdin's method, and our own script averages over energy, so counts and shares are approximate.", "A shell's centre is the mean energy of the middle 80% of its filled states, over all its element's atoms, and its marks are the means around their 10% and 90% points. Its count includes its share of the bonds, so a formally empty shell has one too.", "Energies are from the Fermi level, and states are counted down to −12 eV, or −17 for Ba 5p, Ge 4s and Ge 4p. A shell may have gaps between its marks, so its centre is a mean and needn't be a level. Weight in a distant band can pull a mark far out, and the centre too.", "Densities of states are of both spins, and are converged to about 5%, except beside narrow peaks and in dips. Those at the Fermi level are averaged over about 0.1 eV, so beside a steep edge they take in its tail.", "The rest of the states lies in shells that aren't named, such as most elements' outer s, or in no orbital, as between the atoms. Most metals' empty p shells aren't projected on, so their neighbours' counts and shares take in part of that weight.", "The empty d shell of Ba is projected on for the shares, and not for the counts.", "The d shell of Ba is wide enough to take in part of the neighbours' states, so its weight at the Fermi level can be too high.", "These states are calculated without spin–orbit coupling, which would split Ba 5p."], "values": {"filled_shells": {"Ba 5p": {"electrons_per_atom": 6.0, "centre_eV": -13.27, "lower_mark_eV": -13.5, "upper_mark_eV": -11.6}, "Pd 4d": {"electrons_per_atom": 9.3, "centre_eV": -3.33, "lower_mark_eV": -4.6, "upper_mark_eV": -1.8}, "Ge 4s": {"electrons_per_atom": 1.6, "centre_eV": -8.33, "lower_mark_eV": -10.9, "upper_mark_eV": -2.8}, "Ge 4p": {"electrons_per_atom": 2.9, "centre_eV": -2.96, "lower_mark_eV": -7.5, "upper_mark_eV": -0.5}}, "states_at_the_fermi_level_per_eV_per_atom": 0.46, "mean_states_per_eV_per_atom_in_ranges_from_the_fermi_level": {"−1.5 to 0 eV": 0.48, "−0.3 to 0 eV": 0.45, "0 to 0.3 eV": 0.42, "0 to 1.5 eV": 0.34}, "shares_at_the_fermi_level_percent": {"Ge 4p": 48, "Pd 4d": 19, "Ba 5d": 18, "Ge 4s": 7, "the rest": 7}, "states_at_the_fermi_level_per_eV_per_atom_of_its_element": {"Ba 5d": 0.42, "Pd 4d": 0.3, "Ge 4s": 0.068, "Ge 4p": 0.44}}, "structure": {"cell": {"a": 10.538, "b": 12.731, "c": 6.34}, "sites": [["Ba", "8j", 0.2411, 0.3726, 0], ["Pd", "4a", 0, 0, 0.25], ["Pd", "8j", 0.1143, 0.6312, 0], ["Ge", "4b", 0.5, 0, 0.25], ["Ge", "8g", 0, 0.2419, 0.25], ["Ge", "8j", 0.1345, 0.1159, 0]], "relaxed_in": "r²SCAN", "starting_structure": "a calculated one from the Alexandria database"}, "ground_state": {"method": "r²SCAN", "program": "our DFT code", "energy_above_hull_meV_per_atom": 26, "magnetic_order": "none"}, "notes_on_the_results": {"notes": ["Within 1.5 eV of the Fermi level the density of states, per eV and atom and averaged over about 0.1 eV, is highest (0.65) at −0.90 eV. Within 1.5 eV of the Fermi level it is lowest (0.26) at +1.35 eV."]}, "run_times": {"this_property": ["Our DFT code, r²SCAN single point with density of states, 2 runs (20 atoms, 7×7×7 k-mesh, 12×12×12 k-mesh for the density of states): 1.8 to 3.7 min each on 16 vCPUs.", "Of these, the runs added for the analysis of the shells (methods run: r²SCAN) used 59 vCPU-minutes.", "Of these, the runs added for the analysis of the Fermi level (methods run: r²SCAN) used 29 vCPU-minutes.", "A calculation may also rest on runs that weren't added for it."]}}